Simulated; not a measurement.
{"formula": "Cs4MnSb2Br12", "space_group": "R-3m", "property": "relaxed structure and formation energy", "method": {"name": "r²SCAN+U+rVV10 (U = 1.7 eV on Mn)", "program": "dft", "known_error": "On oxides and halides with a U in our tests, it missed measured formation enthalpies by 0.03 eV per atom and volumes by 2% on average. Its competing phases and elements may have used any of our builds. Put on one zero, their energies agreed within 0.13 meV per atom in nine of ten, but about one magnetic run in fifty ended in another state."}, "notes": ["A learned potential took the relaxation's first steps, and DFT finished it. No distortion of lower symmetry was looked for, except any that an order of spins or orbitals brings, so the crystal may be unstable against one.", "The values with spin–orbit coupling rest on a further run, with no atom moved and the spins started along c. All the others leave it out.", "The hull is built from a list of measured and predicted phases of these elements, in the same method. Most of those were relaxed by a learned potential and then loosely by DFT, which in a few left the potential's cell as it was.", "The energies of the metals with a U, and of O₂, F₂ and Cl₂, each have a shift that is fitted to measured formation enthalpies.", "A label such as Cs1 counts that element's sites, in the structure's order.", "Our list of phases has no other structure of this formula, so none was compared.", "In our tests on five chlorides and bromides, the gap in r²SCAN with a U was up to 1.5 eV too narrow.", "r²SCAN+U+rVV10 can choose the wrong magnetic order, or give one to a crystal that really has none."], "structure": {"cell": {"a": 7.791, "c": 38.227}, "sites": [["Cs", "6c", 0, 0, 0.1233], ["Cs", "6c", 0, 0, 0.3738], ["Mn", "3a", 0, 0, 0], ["Sb", "6c", 0, 0, 0.2449], ["Br", "18h", 0.1606, 0.8394, 0.9597], ["Br", "18h", 0.1648, 0.8352, 0.2071]], "relaxed_in": "r²SCAN+U+rVV10 (U = 1.7 eV on Mn)", "before_relaxation": {"source": "a guess, made by putting other elements into another crystal's structure, and relaxing or resizing it with learned potentials", "space_group": "R-3m", "cell": {"a": 7.915, "c": 38.576}, "sites": [["Cs", "6c", 0, 0, 0.1226], ["Cs", "6c", 0, 0, 0.3713], ["Mn", "3a", 0, 0, 0], ["Sb", "6c", 0, 0, 0.2464], ["Br", "18h", 0.1595, 0.8405, 0.9601], ["Br", "18h", 0.1618, 0.8382, 0.2086]]}}, "values": {"formation_energy_eV_per_atom": -1.421, "energy_above_hull_meV_per_atom": 5, "band_gap_eV": 2.22, "density_g_per_cm3": 4.43, "volume_Å3_per_atom": 35.25, "magnetic_order": "antiferromagnetic", "kind_of_order_is_decided_in_this_method": true, "net_moment_μB_per_formula_unit": 0.0, "formation_energy_with_spin_orbit_eV_per_atom": -1.415, "band_gap_with_spin_orbit_eV": 2.16, "dimensions_of_bonding": 3, "is_polar": false, "nearest_neighbours_Å": {"Sb–Br": 2.65, "Mn–Br": 2.66, "Cs–Br": 3.84}, "neighbours": {"Cs1": "12 Br (3 at 3.84 and 9 at 3.90 Å) [CsBr₁₂ cuboctahedron]", "Cs2": "12 Br (3 at 3.87, 6 at 3.90 and 3 at 3.99 Å) [CsBr₁₂ cuboctahedron]", "Mn": "6 Br at 2.66 Å [MnBr₆ octahedron]", "Sb": "6 Br (3 at 2.65 and 3 at 2.97 Å)", "Br1": "1 Mn at 2.66 Å, 1 Sb at 2.97 Å (Mn–Br–Sb 177°) and 4 Cs (1 at 3.84, 1 at 3.87 and 2 at 3.90 Å)", "Br2": "1 Sb at 2.65 Å and 4 Cs (3 at 3.90 and 1 at 3.99 Å)"}, "lowest_mixture_of_other_formulas": [{"formula": "Cs3Sb2Br9", "space_group": "P-3m1", "share_of_atoms": 0.737, "formation_energy_eV_per_atom": -1.349, "structure_is_from": "the Materials Project"}, {"formula": "CsMnBr3", "space_group": "P6_3/mmc", "share_of_atoms": 0.263, "formation_energy_eV_per_atom": -1.643, "structure_is_from": "the Materials Project"}], "energy_above_that_mixture_meV_per_atom": 5}, "notes_on_the_results": {"notes": ["Through its 6 Br, Mn shares corners with 6 Sb. Through its 6 Br, Sb shares corners with 3 Mn. That count leaves out Cs.", "The formation energy is relative to bcc Cs, Mn's fitted energy, rhombohedral Sb and solid Br₂.", "The relaxed crystal is itself among the listed phases, one built by analogy with a form of Cs₄MnSb₂Cl₁₂.", "The spins lie 7.8 Å or more apart and hardly couple, so they would be paramagnetic at all but the lowest temperatures.", "Occupations of the d shells' natural orbitals, out of 1 for each spin, with U = 1.7 eV on Mn: Mn, majority 1.00 × 3, 0.99 × 2 and minority 0.11 × 2, 0.03 × 3.", "Whether the band gap is direct is left open, since the calculated cell, of 38 atoms, is nearly 4 copies of a smaller one, whose bands it folds together."]}, "run_times": {"relaxation_and_ground_state": ["The learned potential PET-OMat, first guess at the structure, which DFT may not use (19 atoms): 7 s on 4 vCPUs (AMD EPYC).", "r²SCAN+U+rVV10 single point, 2 runs (19 atoms, 16 k-points, spin-polarised): 13 s (light settings) and 21 s on 4 vCPUs (Intel Xeon).", "r²SCAN+U+rVV10 single point, 4 runs (spin-polarised, light settings): from 14 s (19 atoms, 32 k-points) to 33 s (38 atoms, 16 k-points) on 16 vCPUs (Intel Xeon), summing to 84 s.", "r²SCAN+U+rVV10 relaxation, 4 runs (spin-polarised): from 12 s (19 atoms, 64 k-points, 2 steps) to 39 s (38 atoms, 64 k-points, 2 steps) on 16 vCPUs, summing to 1.9 min.", "r²SCAN+U+rVV10 single point with band energies, 3 runs (38 atoms, spin-polarised): from 20 s (6 k-points, bands at 8 k-points) to 1.8 min (64 k-points, bands at 19 k-points) on 16 vCPUs (Intel Xeon), summing to 3.4 min.", "r²SCAN+U+rVV10+SOC single point with band energies (38 atoms, 6 k-points, bands at 8 k-points): 5.5 min on 16 vCPUs (Intel Xeon).", "Together these used 3.3 vCPU-hours."]}}